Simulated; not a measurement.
{"fragment": "Al(N(CH3)2)2Cp", "formula": "AlC9H17N2", "abbreviations": {"Cp": "cyclopentadienyl, C5H5"}, "face": "RuAl(100)", "about": "Part of a network of reactions for the thermal atomic layer deposition of RuAl on itself. The slab was cut from the crystal at rev-vdW-DF2's lattice (a = 2.993 Å), and is 8.8 Å thick, with its lowest 57% of atoms held and Al outermost. In rev-vdW-DF2 it had the lowest surface energy of 8 endings of 5 low-index faces that aren't polar, each in its smallest cell, at chemical potentials midway between those of the film's equilibria with its two neighbouring solids. In rev-vdW-DF2's tests of this slab with Cl, CO and an adatom, a finer k-mesh than the energies' moved an energy of adsorption by up to 0.02 eV (0.9%), a wider cell (where the site was the same) by 0.02 eV (0.9%), and more held layers by 0.02 eV (1.2%), where the percentages are of those energies' mean size.", "method": "Plane-wave PAW DFT. rev-vdW-DF2 made the structures and vibrations, from starts that learned potentials proposed, and r²SCAN+rVV10, optB88-vdW and RPBE are single points on those structures. optB88-vdW is close kin to rev-vdW-DF2, so their agreement shows little, and RPBE has no dispersion, so it binds large fragments too weakly. A star marks what is adsorbed. Each fragment is alone in its cell on a clean face, where a film that grows is crowded and rough. Energies are electronic, with no zero-point energy unless they say so. The slab is Al72Ru54, with its lowest 72 atoms held, in a cell of 1.61 nm² by 25 Å, with a dipole correction. Its k-mesh is 2×2 shifted for structures and 3×3 for energies, which are extrapolated from a Gaussian smearing of 0.2 eV. Each energy had a search for lower electronic states. rev-vdW-DF2's also tested for a magnet, and the other methods have spin only where it found one. Free molecules and solids were relaxed in rev-vdW-DF2 too, in cells and meshes of their own, and each method has one cutoff for them and the slab. Atoms count as bonded within 1.22 times the sum of their covalent radii plus 0.1 Å, and hollows of different stacking aren't told apart. Wavenumbers are with the slab held still, so by the reduced mass the stretch of a bond to one of its atoms is too low, by up to about half where that atom is much the lighter.", "search": "The learned potential PET-MAD relaxed 112 starts, which were made by docking it at random sites. It then tried 96 changes to the lowest. Another learned potential relaxed 144 more starts. DFT relaxed 3 of the proposed structures.", "known_errors": ["Against 9 binding energies of H, O and small molecules on Ru, Rh and Ir, derived from measurements, the mean absolute error was 0.33 eV (29% of the mean size) in rev-vdW-DF2, 0.49 (43%) in r²SCAN+rVV10, 0.33 (29%) in optB88-vdW and 0.29 (25%) in RPBE. In rev-vdW-DF2, all of them were too strong. RPBE's error is mostly that of NH₃ and two alkanes, which it binds too weakly or not at all. In rev-vdW-DF2, 7 differences between them of over 0.2 eV (0.61 on average) were 25% off, and 100% had the right sign. So rev-vdW-DF2 missed our pass mark (0.2 eV and 25%, with differences under 50% off and 85% right in sign). Trends between faces are barely tested. No measured case had a halogen, a precursor or a large ligand, or was on Mo or a compound.", "In all 26 whole reactions that were checked against tabulated enthalpies (of metal halides, carbonyls and RuO₄), all four methods put the way from the gaseous precursor to the film too far uphill, by a mean 1.6 to 1.9 eV a molecule (47% to 57% of the mean size). Their spread doesn't show this error, and how it's shared among the steps is unknown.", "A random 75 early fragments were searched again, about three times as hard and from another seed. In rev-vdW-DF2 that found a state over 0.1 eV lower (3% of a mean formation energy) in 6 of them, by at most 0.8 eV. The larger ones among them had had about 50 to 65 starts on PET-MAD, where later ones have 112."], "first_starts_that_became_something_else_on_PET-MAD": {"Al(cyclo[CCHCHCHCH])(N(CH3)2)2* + H*": 3}, "adsorption_energy_eV": {"reaction": "Al(N(CH3)2)2Cp(g) → Al(N(CH3)2)2(Cp)*", "rev-vdW-DF2": -3.16, "r²SCAN+rVV10": -3.15, "optB88-vdW": -3.21, "RPBE": -1.06, "range": "2.15 eV, 81% of their mean size (0.06 eV without RPBE)", "signs": "agree"}, "formation_energy_eV": {"reaction": "Al(solid) + 9 CH4(g) + 2 NH3(g) → Al(N(CH3)2)2(Cp)* + 12.5 H2(g)", "rev-vdW-DF2": 6.07, "r²SCAN+rVV10": 7.3, "optB88-vdW": 5.7, "RPBE": 9.91, "range": "4.21 eV, 58% of their mean size (1.60 eV without RPBE)", "signs": "agree"}, "desorption": {"about": "Whole, by detailed balance with an ideal gas, assuming that every collision sticks with no barrier, on 15 sites a nm². It may react sooner. The adsorbate's atoms vibrate harmonically on a rigid slab, with imaginary modes and those under 50 cm⁻¹ raised to that, which understates the entropy of what is loosely bound.", "°C": [200, 300, 400], "rev-vdW-DF2_zero_point_change_on_adsorbing_eV": -0.01, "free_energy_of_adsorption_at_10_Pa_eV": {"rev-vdW-DF2": [-1.44, -1.08, -0.72], "r²SCAN+rVV10": [-1.43, -1.07, -0.71], "optB88-vdW": [-1.49, -1.13, -0.77]}, "log10_rate_constant_per_s": {"rev-vdW-DF2": [-11.6, -5.7, -1.7], "r²SCAN+rVV10": [-11.5, -5.6, -1.6], "optB88-vdW": [-12.1, -6.2, -2.1], "range": [0.6, 0.6, 0.5]}, "unbound_at_this_structure_or_too_weakly_bound_for_a_rate_in": ["RPBE"]}, "in_rev-vdW-DF2": {"bonded": "Al to 3 Al and 1 Ru; N to 1 Al (×2); C to 1 Al (×3)", "bonds_to_the_slab_Å": {"Al1–Al(s)": [2.42, 2.71, 2.71], "Al1–Ru(s)": [2.6], "N6–Al(s)": [2.11], "N15–Al(s)": [2.11], "C20–Al(s)": [2.12], "C26–Al(s)": [2.11], "C28–Al(s)": [2.22]}, "own_bonds_Å": {"Al1–N6": 1.95, "C2–N6": 1.48, "N6–C7": 1.48, "Al1–N15": 1.95, "C11–N15": 1.48, "N15–C16": 1.48, "C20–C22": 1.48, "C22–C24": 1.37, "C24–C26": 1.48, "Al1–C28": 2.35, "C20–C28": 1.59, "C26–C28": 1.59}, "bader_charge_e": -1.9, "bader_charges_e": {"Al1": 2.11, "C2": 0.3, "N6": -1.48, "C7": 0.3, "C11": 0.3, "N15": -1.48, "C16": 0.3, "C20": -0.52, "C22": -0.16, "C24": -0.16, "C26": -0.52, "C28": -0.78}, "work_function_eV": {"clean": 3.39, "with_it": 2.96}, "d_band_centre_of_the_bonded_atoms_when_clean_eV": -1.23, "largest_move_of_a_slab_atom_Å": 0.34, "wavenumbers_cm-1": "88 101 109 135 138 157 165 171 195 206 218 222 240 243 249 272 273 279 303 306 350 364 394 406 423 507 515 539 552 652 718 738 789 806 867 872 896 899 937 970 1015 1020 1023 1048 1068 1075 1078 1095 1101 1107 1135 1136 1199 1202 1207 1226 1310 1380 1382 1399 1407 1409 1419 1429 1434 1439 1442 1446 1451 1493 2740 2877 2882 2887 2888 2928 2932 2936 2937 2957 2968 2970 2972 3034 3036 3061 3082", "poses_and_their_eV_above_it_on_the_structures_mesh": [["Al to 3 Al and 1 Ru; N to 1 Al (×2); C to 1 Al (×3)", 0.0], ["Al to 4 Al and 1 Ru; N to 1 Al (×2); C to 1 Al (×2)", 0.13], ["Al to 4 Al and 1 Ru; N to 1 Al (×2)", 0.22]], "structure_Å": "Al1 0.00 0.00 1.62; C2 1.76 -1.91 2.93; H3 1.14 -2.65 2.38; H4 2.79 -2.32 2.96; H5 1.39 -1.84 3.97; N6 1.74 -0.60 2.25; C7 2.63 0.30 3.01; H8 2.74 1.25 2.48; H9 3.63 -0.16 3.12; H10 2.24 0.51 4.03; C11 -1.75 -1.92 2.93; H12 -2.78 -2.33 2.96; H13 -1.13 -2.65 2.38; H14 -1.38 -1.84 3.97; N15 -1.74 -0.61 2.26; C16 -2.63 0.29 3.02; H17 -2.75 1.24 2.48; H18 -2.24 0.50 4.03; H19 -3.63 -0.17 3.12; C20 1.24 3.28 2.09; H21 2.06 3.00 2.76; C22 0.68 4.60 2.45; H23 1.30 5.46 2.71; C24 -0.69 4.60 2.45; H25 -1.31 5.46 2.71; C26 -1.25 3.28 2.09; H27 -2.07 2.99 2.76; C28 0.00 2.30 2.14; H29 0.00 1.82 3.15; Ru(s) 0.00 -0.57 -0.92; Al(s) 0.00 1.78 -0.02; Al(s) -2.22 -0.66 0.20; Al(s) 2.22 -0.66 0.20; Al(s) 2.05 3.56 0.16; Al(s) -2.05 3.56 0.15"}, "notes_on_the_results": {"doubts": ["It has a ring that lies on the slab, and holds its Al by only one carbon, so it's well on the way to splitting."]}, "run_times": ["a search for a fragment's poses with the learned potential PET-MAD (155 atoms): 1,581 s on 16 vCPUs (AMD EPYC).", "relaxations with a learned potential, and not DFT (155 atoms): 38 s on one shared H100.", "rev-vdW-DF2 relaxation of a slab, 4 runs (126 to 155 atoms): 84 to 799 s each on 16 vCPUs (AMD EPYC, Intel Xeon).", "rev-vdW-DF2 single point on a slab, with a search for lower electronic states, 3 runs (126 to 155 atoms): 44 to 513 s each on 16 vCPUs (AMD EPYC).", "r²SCAN+rVV10 single point on a slab, with a search for lower electronic states, 2 runs (126 to 155 atoms): 224 to 270 s each on 16 vCPUs (AMD EPYC).", "optB88-vdW single point on a slab, with a search for lower electronic states, 2 runs (126 to 155 atoms): 85 to 91 s each on 16 vCPUs (AMD EPYC).", "RPBE single point on a slab, with a search for lower electronic states, 2 runs (126 to 155 atoms): 62 to 172 s each on 16 vCPUs (AMD EPYC, Intel Xeon).", "rev-vdW-DF2 force constants of an adsorbate by finite differences in the DFT code, 5 runs (155 atoms): 805 to 3,081 s each on 16 vCPUs (AMD EPYC, Intel Xeon)."]}